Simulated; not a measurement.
{"formula": "LiSbF6", "space_group": "R-3", "property": "point defect", "of": {"defect": "interstitial Sb"}, "method": {"name": "r²SCAN supercell at one k-point, searched from several starting structures in PBEsol, corrected for its size, and set against HSE06's band edges", "program": "VASP 6.6.1, with our DFT code for the band edges and the permittivity, and pydefect 0.10.1 for the correction"}, "notes": ["Charges from +5 to −1 were calculated, in a supercell of 64 atoms whose images lie 10.2 Å apart. There, at one mean-value k-point, away from Γ, VASP relaxed 25 defect structures with PBEsol, and then, with r²SCAN, the best at each charge that the defect held. A relaxation stops, often at its first step in the second functional, once it is predicted to gain under 4 meV more in the first or 8 meV in the second, and that gain is counted. One that runs out of steps may have up to 50 meV left. The size correction (after Kumagai and Oba) uses a static permittivity of 4.7 to 5.2 by axis.", "Each charge's spin was chosen at a k-point that splits degenerate levels, and in PBEsol unless another came close there, so a higher one may be the true one. Only its likeliest places were calculated, so a lower one may have been missed. Only the nearest neighbours are listed, so longer bonds may be left out.", "The remaining notes are on the crystal's structure and ground state.", "The gap of a halide in r²SCAN is typically 25 to 35% too narrow, by our tests."], "caution": "Some of these results are doubtful; see the notes after them.", "values": {"stable_charges": null, "transition_levels": null, "formation_energy_with_fermi_level_at_valence_band_top_eV": null, "formation_energy_with_fermi_level_in_mid_gap_eV": null}, "structure": {"cell": {"a": 5.09, "c": 13.609}, "sites": [["Li", "3a", 0, 0, 0], ["Sb", "3b", 0, 0, 0.5], ["F", "18f", 0.0113, 0.3856, 0.2471]], "relaxed_in": "r²SCAN", "starting_structure": "a calculated one from the Materials Project"}, "ground_state": {"method": "r²SCAN", "program": "our DFT code", "energy_above_hull_meV_per_atom": 0, "magnetic_order": "none"}, "notes_on_the_results": {"notes": ["The band edges are HSE06's, by our DFT code, 7.8 eV apart. Aligned by the mean electrostatic potential, HSE06's valence-band top lies 1.16 eV below r²SCAN's, and its conduction-band bottom 0.48 eV above r²SCAN's, whose gap is 6.12 eV with the supercell's settings. These values leave out spin–orbit coupling, which hardly changes the ground state's gap. Unless it is said below, a deep level stays put while those edges move, so its depth changes by that edge's shift.", "The defect's levels aren't settled, since at a charge of +4 and −1 the whole cell rearranged. Started from the same rearrangement, the perfect supercell gains nothing that matters in PBEsol, so the rearrangement is the defect's own, and reaches too far for this cell.", "The study goes on without counting those runs of the defect, so none of the numbers below is settled. That leaves no calculated state at a charge of −1, though one there may be stable. It may lie far lower, so any formation energy below may be far too high, and any charge beyond those that were calculated is a guess. As the Fermi level rises through the gap, the defect's charge goes from +3 to +1, then 0. (+3/+1) lies 3.19 eV above the valence-band top and 4.57 eV below the conduction-band bottom. It takes more than one electron at once, but there the charge +2 lies 0.09 eV higher, so near that a negative U isn't shown. (+1/0) lies 6.51 eV above the valence-band top and 1.25 eV below the conduction-band bottom.", "At a charge of +3, it has 8 F at 2.15 to 2.60 Å, and one Li atom has moved 1.0 Å away from it. At a charge of +1, it has 4 F at 1.97 to 2.29 Å, and 2 F atoms have moved 0.7 to 1.0 Å off their sites. At a charge of 0, with one unpaired electron and 37% of the atoms' spin on one Sb, it has 5 F at 1.99 to 2.30 Å, and 3 F atoms have moved 0.7 to 0.8 Å off their sites.", "Formation energy, not settled: 1.21 eV with the Fermi level in mid-gap (−9.06 eV at the valence-band top and 3.84 eV at the conduction-band bottom), under the conditions of growth that favour the defect most, with a chemical potential, counted from the element at 0 K, of −1.55 eV for Sb, in equilibrium with solid LiSbF₄ from the Materials Project and solid LiSb₂F₇ from the Materials Project. Under the conditions that favour it least, it costs 8.60 eV more. Where the energy is below zero, the defect would form until it had moved the Fermi level.", "At a charge of +3 the defect can capture an electron from the conduction-band bottom, which frees 4.48 eV. Its luminescence isn't settled, since its levels aren't, so these numbers are only for information. The atoms then move, by 6.9 amu^½ Å in mass-weighted distance, and give 2.48 eV to phonons, so the emission peaks at 2.00 eV. Of that relaxation, 0.63 eV is the correction for the cell's size, mostly for the ions' polarisation beyond it. The motion and its forces are only those within the cell. By the forces that set off that motion, the phonons' mean energy is 29 meV, and so the Huang–Rhys factor is 85. That makes the band 0.63 eV wide at half its height in the cold, and 0.89 eV at 300 K. The two states' parabolas cross 0.40 eV up, which is the classical barrier to capture without light. Any error in HSE06's gap passes into these energies. This capture is at the level (+3/+2), 3.29 eV above the valence-band top and 4.48 eV below the conduction-band bottom. That isn't among the levels above, since the state at a charge of +2 misses being stable by 0.09 eV where it comes nearest. In that state, with one unpaired electron and 37% of the atoms' spin on one Sb, it has 6 F at 2.07 to 2.29 Å.", "At a charge of +4 and −1 at least one starting structure didn't settle, or rearranged the whole cell, and is left out.", "These further numbers aren't settled. States at a charge of +4 and −1 aren't counted, since the whole cell rearranged. If they are counted, then by r²SCAN's own states, at +5, +4, +3, +2, +1, 0 and −1, (+1/−1) lies 1.52 eV below the conduction-band bottom, and the uncounted state at a charge of +4 misses being stable by 0.20 eV.", "The remaining notes are on the crystal's structure and ground state.", "Learned potentials relaxed some other structures of this formula and put them higher, and DFT didn't calculate them, so one may still be lower."], "on_the_method": {"known_error": "This sort of defect wasn't checked systematically, but donors' levels deeper than 0.1 eV were 0.4 eV from measured ones on average, and anion vacancies' 0.6 eV; formation energies were 0.5 eV off for Schottky and Frenkel pairs, nearly all in halides, and a like calculation of neutral oxygen vacancies was 0.8 eV off."}}, "run_times": {"this_property": ["Our DFT code, r²SCAN single point (8 atoms, 98 k-points): 5 s on 4 vCPUs (AMD EPYC).", "Our DFT code, HSE06 single point with band energies (8 atoms, 4×4×4 k-mesh, bands at 1 k-point): 11 s on 16 vCPUs (AMD EPYC).", "Our DFT code, r²SCAN single point with band energies (8 atoms, 6×6×6 k-mesh, bands at 4 k-points): 4 s on 4 vCPUs (AMD EPYC).", "Our DFT code, r²SCAN DFPT Γ-point phonons, permittivity and Born charges with their ground state (8 atoms, 98 k-points, further k-points of its own for the field's response): 11 s on 16 vCPUs (AMD EPYC).", "pydefect, finite-size charge corrections, 33 runs: 2 to 4 s each on 4 vCPUs, summing to 77 s.", "Its runs, timed or not, include those on the perfect crystal, and any on an element, but not those behind its hull of competing phases."]}}